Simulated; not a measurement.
{"step": "RuH(PF3)2* → RuH(PF3)* + PF3*", "face": "Ru(0001)", "about": "Part of a network of reactions for the thermal atomic layer deposition of Ru on itself. The slab was cut from the crystal at rev-vdW-DF2's lattice (a = 2.711, c = 4.276 Å), and is 6.4 Å thick, with its lowest 50% of atoms held. In rev-vdW-DF2's tests of this slab with Cl, CO and an adatom, a finer k-mesh than the energies' moved an energy of adsorption by up to 0.01 eV (0.5%), a wider cell (where the site was the same) by 0.01 eV (0.6%), and more held layers by 0.07 eV (3.3%), where the percentages are of those energies' mean size.", "method": "Plane-wave PAW DFT in our DFT code. rev-vdW-DF2 made the structures and vibrations, from starts that learned potentials proposed, and r²SCAN+rVV10, optB88-vdW and RPBE are single points on those structures. optB88-vdW is close kin to rev-vdW-DF2, so their agreement shows little, and RPBE has no dispersion, so it binds large fragments too weakly. A star marks what is adsorbed. Each fragment is alone in its cell on a clean face, where a film that grows is crowded and rough. Energies are electronic, with no zero-point energy unless they say so. The slab is Ru64, with its lowest 32 atoms held, in a cell of 1.02 nm² by 25 Å, with a dipole correction. Its k-mesh is 2×2 shifted for structures and 3×3 shifted for energies, which are extrapolated from a Gaussian smearing of 0.2 eV. Each energy had a search for lower electronic states. rev-vdW-DF2's also tested for a magnet, and the other methods have spin only where it found one. Wavenumbers are with the slab held still, so by the reduced mass the stretch of a bond to one of its atoms is too low, by up to about half where that atom is much the lighter. Reactants and products are each at their lowest found, and apart, from runs that aren't among those timed here. Atoms count as bonded within 1.22 times the sum of their covalent radii plus 0.1 Å, and hollows of different stacking aren't told apart.", "search": "The learned potential PET-MAD began 36 scans and 80 guesses with the bonds half made, and refined the lowest, which it also tried at 24 other places. Another learned potential climbed from 32 copies of the lowest tops. A second search began from a low pose of RuH(PF3)2* that DFT had relaxed. DFT tried 5 of the lowest paths, and a lower one may exist. Moves between sites and conformers are taken to be faster than the step. One calculator jumped between all these structures, which is the likely cause of any warning on its trajectory's energy.", "known_errors": ["Against 15 barriers of small molecules on Ru, Rh, Ir and NiAl, derived from measurements (three are those of functionals that match molecular beams, one of them RPBE), the mean absolute error was 0.41 eV (46% of the mean size) in rev-vdW-DF2, 0.50 (55%) in r²SCAN+rVV10, 0.35 (39%) in optB88-vdW and 0.16 (18%) in RPBE. On average rev-vdW-DF2 put the 7 from the gas 0.56 eV (77%) too low, the 5 splittings on the surface 0.29 eV (31%) too low and the 3 recombinations 0.28 eV (22%) too high. In rev-vdW-DF2, 29 differences between them of over 0.2 eV (0.87 on average) were 58% off, and 86% had the right sign. So rev-vdW-DF2 missed our pass mark (0.2 eV and 25%, with differences under 50% off and 85% right in sign). RPBE met it. Trends between faces are barely tested. No measured case had a halogen, a precursor or a large ligand, or was on Mo or a silicide.", "In all 26 whole reactions that were checked against tabulated enthalpies (of metal halides, carbonyls and RuO₄), all four methods put the way from the gaseous precursor to the film too far uphill, by a mean 1.6 to 1.9 eV a molecule (47% to 57% of the mean size). Their spread doesn't show this error, and how it's shared among the steps is unknown.", "A random 162 steps were searched again on PET-MAD alone, about three times as hard and from another seed. In rev-vdW-DF2 its top was over 0.1 eV lower (about 14% of a typical barrier) in 24, and that much higher in 11. Only 10 of the lower ones were converged saddles that lead to the products, and those were at most 0.5 eV lower.", "As a test of the program alone, VASP made r²SCAN+rVV10 single points on the same structures for 1099 steps of smaller fragments without spin. Its barriers differed from our DFT code's by a mean 0.004 eV (0.6% of their mean size), and by at most 0.03."], "outcome": "The top is a saddle that was converged on DFT's forces, with a negative curvature along its mode. DFT relaxations from its two sides gave the structures before and after it. Those could stop at 0.05 eV/Å, so either may be a shelf and no true minimum. The Ru–F distance is already 2.56 Å in the minimum before this saddle, as such a bond is stretched in the reactant too. DFT also followed that first stretch, and its top lies 0.01 eV lower in rev-vdW-DF2, though that is no converged saddle.", "reaction_energy_eV": {"r²SCAN+rVV10": -0.58, "optB88-vdW": -0.48, "RPBE": -0.44, "signs": "agree"}, "in_rev-vdW-DF2": {"apart": {"RuH(PF3)2*": "Ru to 3 Ru; P to 1 Ru; H to 2 Ru", "RuH(PF3)*": "Ru to 3 Ru; P to 1 Ru; H to 1 Ru", "PF3*": "P to 1 Ru"}, "along_the_path": {"before": {"eV_against_the_top_on_the_structures_mesh": -0.01, "parting_Ru1–F5_Å": 2.56, "bonded": "Ru to 3 Ru; P to 1 Ru; H to 2 Ru"}, "top": {"eV_against_the_top_on_the_structures_mesh": 0.0, "parting_Ru1–F5_Å": 2.6, "bonded": "Ru to 3 Ru; P to 1 Ru; H to 1 Ru"}, "after": {"eV_against_the_top_on_the_structures_mesh": -0.04, "parting_Ru1–F5_Å": 2.72, "bonded": "Ru to 3 Ru; P to 1 Ru; H to 1 Ru"}}, "at_the_top": {"bonds_to_the_slab_Å": {"Ru1–Ru(s)": [2.41, 2.42, 2.75], "P3–Ru(s)": [2.19], "H10–Ru(s)": [1.77]}, "own_bonds_Å": {"F2–P3": 1.58, "P3–F4": 1.58, "P3–F5": 1.62, "Ru1–P7": 2.22, "F6–P7": 1.58, "P7–F8": 1.59, "P7–F9": 1.58, "Ru1–H10": 1.92}, "bader_charge_e": -0.32, "bader_charges_e": {"Ru1": 0.13, "F2": -0.8, "P3": 2.27, "F4": -0.8, "F5": -0.8, "F6": -0.8, "P7": 2.32, "F8": -0.79, "F9": -0.81}, "work_function_eV": {"clean": 5.3, "with_it": 5.41}, "d_band_centre_of_the_bonded_atoms_when_clean_eV": -1.46, "largest_move_of_a_slab_atom_Å": 0.17, "wavenumbers_cm-1": "201i 20 24 33 42 52 62 77 96 142 183 187 197 201 208 245 334 342 347 349 476 490 685 756 790 800 802 812 818 1325", "structure_Å": "Ru1 0.00 0.00 1.90; F2 1.44 -4.33 3.08; P3 0.32 -3.52 2.31; F4 -0.92 -4.12 3.09; F5 0.44 -2.19 3.23; F6 -2.05 2.27 3.26; P7 -1.61 0.75 3.23; F8 -1.29 0.60 4.77; F9 -3.06 0.11 3.27; H10 1.87 0.04 1.46; Ru(s) -1.14 -1.05 0.05; Ru(s) 1.75 -1.02 0.04; Ru(s) 0.30 1.51 0.05; Ru(s) 0.32 -3.38 0.12"}}, "doubts": ["Some of these results are doubtful; see the notes after them."], "notes_on_the_results": {"doubts": ["RuH(PF3)2* has a ligand that touches its Ru only by another atom than the usual P, which is 3.49 Å away.", "RuH(PF3)2* is 0.12 eV higher in rev-vdW-DF2 in the lowest pose found with no bond past the usual limit.", "RuH(PF3)* has a ligand that touches its Ru only by another atom than the usual P, which is 3.30 Å away.", "RuH(PF3)* is 0.31 eV higher in rev-vdW-DF2 in the lowest pose found with no bond past the usual limit."]}, "run_times": ["a search for a fragment's poses with the learned potential PET-MAD (74 atoms): 938 s on 16 vCPUs (AMD EPYC).", "a search for a step's saddles with the learned potential PET-MAD, 2 runs (74 atoms): 1,890 to 3,196 s each on 16 vCPUs (AMD EPYC, Intel Xeon).", "rev-vdW-DF2 search for a saddle and its ends in our DFT code, with the learned potential PET-MAD choosing the steps, 5 runs (74 atoms): 252 to 3,551 s each on 16 vCPUs (AMD EPYC).", "rev-vdW-DF2 relaxation of a slab in our DFT code (64 atoms): 29 s on 16 vCPUs (AMD EPYC).", "rev-vdW-DF2 single point on a slab in our DFT code, with a search for lower electronic states, 3 runs (64 to 74 atoms): 18 to 758 s each on 16 vCPUs (AMD EPYC, Intel Xeon).", "r²SCAN+rVV10 single point on a slab in our DFT code, with a search for lower electronic states, 2 runs (64 to 74 atoms): 115 to 146 s each on 16 vCPUs (AMD EPYC).", "optB88-vdW single point on a slab in our DFT code, with a search for lower electronic states, 2 runs (64 to 74 atoms): 35 to 55 s each on 16 vCPUs (AMD EPYC).", "RPBE single point on a slab in our DFT code, with a search for lower electronic states, 2 runs (64 to 74 atoms): 31 to 41 s each on 16 vCPUs (AMD EPYC).", "searches for saddles and their ends with a learned potential, and not DFT (74 atoms): 28 s on one shared H100.", "rev-vdW-DF2 force constants of an adsorbate by finite differences in our DFT code, 2 runs (74 atoms): 580 to 1,199 s each on 16 vCPUs (Intel Xeon)."]}